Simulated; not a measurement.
{"formula": "CrGePO", "space_group": "P4/nmm", "property": "magnetic ground state among collinear orders", "method": {"name": "r²SCAN", "program": "dft", "known_error": "On metals of V to Ni other than oxides and halides in our tests, it told rightly whether a magnet has a net moment or is an antiferromagnet in 82 of 96, made strong magnets' net moments 14% too large on average, and gave moments to 13 of 22 that have no magnetic order. Its competing phases and elements may have used any of our builds. Put on one zero, their energies agreed within 0.13 meV per atom in nine of ten, but about one magnetic run in fifty ended in another state."}, "notes": ["The moments are spins alone, and a site's is that within a sphere whose radius is about 0.4 of its atom's shortest bond.", "Plain r²SCAN's moments in the antiferromagnetic metals that we tested were about right where the measured ones are large, but 1 to 2 μB too high where those are about 2 μB or less. Plain r²SCAN also gives moments, small or large, to many metals that have no magnetic order."], "caution": "Some of these results are doubtful; see the notes after them.", "values": {"magnetic_order": "antiferromagnetic", "kind_of_order_is_decided_in_this_method": true, "net_moment_μB_per_formula_unit": 0.0, "site_moments_μB": {"Cr": [2.93, -2.93]}, "list_of_orders": [{"order": "spins opposed in all of the Cr–Cr pairs at 2.98 Å, none at 4.12 Å and none at 8.22 Å", "energy_meV_per_magnetic_atom": -76}, {"order": "the ground state's order (spins opposed in 3/4 of the Cr–Cr pairs at 2.98 Å, half at 4.12 Å and 1/4 at 8.22 Å)", "energy_meV_per_magnetic_atom": -71}, {"order": "spins opposed in 3/4 of the Cr–Cr pairs at 2.98 Å, half at 4.12 Å and 3/4 at 8.22 Å", "energy_meV_per_magnetic_atom": -61}, {"order": "spins opposed in all of the Cr–Cr pairs at 2.98 Å, none at 4.12 Å and all at 8.22 Å", "energy_meV_per_magnetic_atom": -59}, {"order": "spins opposed in half of the Cr–Cr pairs at 2.98 Å, all at 4.12 Å and half at 8.22 Å", "energy_meV_per_magnetic_atom": -36}, {"order": "parallel spins", "energy_meV_per_magnetic_atom": 0}]}, "structure": {"origin_choice": 2, "cell": {"a": 4.115, "c": 8.16}, "sites": [["Cr", "2c", 0.25, 0.25, 0.5248], ["Ge", "2a", 0.75, 0.25, 0], ["P", "2c", 0.25, 0.25, 0.8459], ["O", "2b", 0.75, 0.25, 0.5]], "relaxed_in": "r²SCAN", "starting_structure": "a calculated one from the Open Quantum Materials Database"}, "ground_state": {"method": "r²SCAN", "program": "dft", "energy_above_hull_meV_per_atom": 459}, "notes_on_the_results": {"notes": ["By their coarse meshes of k-points, the list's energies can be several meV off.", "The crystal's relaxation moved far from the starting structure.", "Spins are opposed in 3/4 of the Cr–Cr pairs at 2.94 Å and in half at 4.12 Å. The pairs that O bridges at over 140° are Cr–O–Cr at 4.12 Å (169°), half opposed.", "This is the lowest state found from ten collinear starts. The list's distances and energies, per Cr, are from rougher runs with fewer k-points, on the structure relaxed from parallel spins. With the two compared states relaxed and with the full k-points, this state lies 92 meV per Cr below parallel spins. The order that is lowest in the list ends 6.0 meV per Cr above this one. The list leaves out further states, from −57 up.", "In its magnetic order, a distortion strains the crystal by up to 0.3%, which is averaged out in the structure that is given."]}}